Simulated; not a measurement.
{"formula": "C16H48Si8", "space_group": "P-1", "property": "effective masses", "method": {"name": "r²SCAN+rVV10 without spin–orbit coupling or phonons, as the bare bands' conductivity masses, averaged over each edge's carriers at 300 K", "program": "The DFT code and BoltzTraP2 26.3.1"}, "notes": ["A carrier's mass is the harmonic mean over directions.", "The distance to the next band is the least at one k-point, among the states within 0.1 eV of the edge.", "A density-of-states mass gives the effective density of states at 300 K, and can lie under the conductivity mass where a band isn't parabolic.", "Coordinates of k are in the reciprocal axes of the conventional cell.", "The remaining notes are on the crystal's structure and ground state.", "In a crystal of molecules, the gap in r²SCAN+rVV10 was typically 35 to 45% narrower than by G₀W₀ in our tests."], "caution": "The crystal's structure or ground state is in some doubt; see the notes after the results.", "values": {"electron_mass_mₑ": 16, "electron_masses_by_direction_mₑ": {"at 12° from the normal to the ab plane": 9.2, "at 11° from a": 18, "at 15° from the normal to the ac plane": 34}, "electron_density_of_states_mass_mₑ": 10, "effective_density_of_conduction_states_at_300_K_per_cm3": 8.2e+20, "conduction_bottom_at": "near k = (0.61, 0.26, 0.37)", "distance_to_the_next_conduction_band_eV": 0.24, "hole_mass_mₑ": 12, "hole_masses_by_direction_mₑ": {"at 19° from the normal to the ab plane": 6.8, "at 10° from a": 13, "at 25° from [1−1−1]": 46}, "hole_density_of_states_mass_mₑ": 9.9, "effective_density_of_valence_states_at_300_K_per_cm3": 7.8e+20, "valence_top_at": "zone-boundary point k = (0.5, 0, 0)", "distance_to_the_next_valence_band_eV": 0.42}, "structure": {"cell": {"a": 9.007, "b": 9.068, "c": 9.638, "alpha": 78.5, "beta": 80.63, "gamma": 66.67}, "sites": [["Si", "2i", 0.0372, 0.139, 0.0622], ["Si", "2i", 0.022, 0.8839, 0.1618], ["Si", "2i", 0.189, 0.1238, 0.6613], ["Si", "2i", 0.2693, 0.6837, 0.2321], ["C", "2i", 0.1262, 0.1536, 0.4778], ["C", "2i", 0.1121, 0.6804, 0.855], ["C", "2i", 0.2424, 0.3024, 0.6691], ["C", "2i", 0.2458, 0.1431, 0.0589], ["C", "2i", 0.2496, 0.4806, 0.2673], ["C", "2i", 0.3256, 0.7201, 0.3983], ["C", "2i", 0.3748, 0.9321, 0.6867], ["C", "2i", 0.4409, 0.68, 0.0912], ["H", "2i", 0.0259, 0.2706, 0.4579], ["H", "2i", 0.135, 0.4151, 0.6654], ["H", "2i", 0.0879, 0.0591, 0.4604], ["H", "2i", 0.0838, 0.6872, 0.7473], ["H", "2i", 0.1065, 0.5674, 0.917], ["H", "2i", 0.2445, 0.2644, 0.0153], ["H", "2i", 0.2988, 0.2878, 0.7655], ["H", "2i", 0.1607, 0.4745, 0.3579], ["H", "2i", 0.2268, 0.1567, 0.3981], ["H", "2i", 0.2852, 0.1126, 0.166], ["H", "2i", 0.2324, 0.7258, 0.4873], ["H", "2i", 0.328, 0.3166, 0.5778], ["H", "2i", 0.2366, 0.6738, 0.8487], ["H", "2i", 0.2106, 0.456, 0.1757], ["H", "2i", 0.3366, 0.0581, -0.0069], ["H", "2i", 0.3471, 0.8331, 0.3808], ["H", "2i", 0.3534, 0.8284, 0.6658], ["H", "2i", 0.4114, 0.9043, 0.7945], ["H", "2i", 0.4463, 0.417, 0.8749], ["H", "2i", 0.3656, 0.3825, 0.2918], ["H", "2i", 0.421, 0.6593, 0.9892], ["H", "2i", 0.4599, 0.7942, 0.074], ["H", "2i", 0.4383, 0.621, 0.4297], ["H", "2i", 0.4774, -0.0567, 0.6131]], "relaxed_in": "r²SCAN+rVV10", "starting_structure": "a calculated one from the Materials Project"}, "ground_state": {"method": "r²SCAN+rVV10", "program": "dft", "energy_above_hull_meV_per_atom": 57, "magnetic_order": "none"}, "notes_on_the_results": {"notes": ["The remaining notes are on the crystal's structure and ground state.", "The crystal's relaxation moved far from the starting structure."], "on_the_method": {"known_error": "We have no test on crystals of molecules or on bands as narrow as its electrons' and holes', whose masses depend strongly on the functional, and whose real carriers often hop as small polarons."}}, "run_times": {"this_property": ["r²SCAN+rVV10 single point with band energies, 5 runs (72 atoms, 18 k-points): from 20 s (bands at 1 k-point) to 2.2 min (bands at 320 k-points) on 16 vCPUs, summing to 5.2 min.", "BoltzTraP2, band interpolation and Boltzmann transport (72 atoms, 4 bands, 299 irreducible k-points): 3 s on 4 vCPUs (AMD EPYC).", "Together these used 84 vCPU-minutes."]}}